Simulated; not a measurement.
{"formula": "YAuSi", "space_group": "Pmmm", "property": "electric field gradients and quadrupole couplings", "method": {"name": "r²SCAN", "program": "dft", "known_error": "These runs use's own PAW data, which differ from the ground state's."}, "notes": ["The gradients are for atoms at rest. Vzz is the tensor's principal value of largest size. A coupling is the size of eQVzz/h, for the isotope's tabulated quadrupole moment Q (Stone, IAEA, INDC(NDS)-0833, 2021). A site's number counts its element's sites in the structure's order.", "Spin–orbit coupling is left out, which can move the gradients at and beside Au. In our tests it moved some heavy elements' by next to nothing, and Bi's in Bi₂Se₃ by over half."], "caution": "Some of these results are doubtful; see the notes after them.", "structure": {"cell": {"a": 3.905, "b": 4.253, "c": 7.437}, "sites": [["Y", "1a", 0, 0, 0], ["Y", "1g", 0, 0.5, 0.5], ["Au", "2s", 0.5, 0, 0.3176], ["Si", "2t", 0.5, 0.5, 0.1577]], "relaxed_in": "r²SCAN", "starting_structure": "a calculated one from the Alexandria database"}, "values": {"sites": {"Y1": {"Vzz_1e21_V_per_m2": 2.48, "asymmetry": 0.16}, "Y2": {"Vzz_1e21_V_per_m2": 2.48, "asymmetry": 0.53}, "Au": {"Vzz_1e21_V_per_m2": 36.2, "asymmetry": 0.05, "Vzz_axis": "along a", "isotope": "197Au", "quadrupole_coupling_size_MHz": 479, "highest_NQR_line_MHz": 240}, "Si": {"Vzz_1e21_V_per_m2": -1.04, "asymmetry": 0.63}}}, "ground_state": {"method": "r²SCAN", "program": "dft", "energy_above_hull_meV_per_atom": 27, "magnetic_order": "none"}, "notes_on_the_results": {"notes": ["By Löwdin's projections in the DFT code, Au's d orbitals hold 9.55 electrons, and dxy + dx²−y² − (dxz + dyz)/2 − dz² is −0.07, with z along the axis of Vzz. These counts move charge from anions to cations, so they compare only between sites with like neighbours, and to about 0.03 electron. A positive imbalance makes Vzz more positive, but uneven p orbitals, which aren't counted, often outweigh it.", "The gradient at Au is less sure than the known error says. Those of linear gold(I) were 11 to 38% too small, and those of square-planar gold(III) up to 1.9 mm/s off, most of all where the measured one is near zero.", "At Y1, Y2 and Si, a coarser mesh of k-points may change the gradient by up to a quarter, or by 0.04 × 10²¹ V/m² where it is small.", "The remaining notes are on the crystal's structure and ground state.", "The crystal lies 27 meV per atom above another structure of this formula, a measured one (COD 1510299) in space group P6_3mc."]}, "run_times": {"this_property": ["r²SCAN single point with electric field gradients (6 atoms, 3,120 k-points): 1.8 min on 4 vCPUs (Intel Xeon).", "r²SCAN single point with electric field gradients on a coarser k-mesh as a check (6 atoms, 1,568 k-points): 55 s on 4 vCPUs (Intel Xeon).", "r²SCAN single point (6 atoms, 720 k-points): 17 s on 4 vCPUs (Intel Xeon).", "Together these used 12 vCPU-minutes."]}}